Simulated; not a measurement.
{"formula": "FePt4", "space_group": "I4/m", "property": "surface energy and work function", "of": {"face": "(1 0 1)", "terminations": ["Fe, with Pt at 0.67 Å beneath it as cut", "Pt, with Pt at 0.64 Å and Pt at 1.33 Å beneath it as cut"]}, "method": {"name": "r²SCAN on a slab", "program": "dft", "known_error": "In our r²SCAN tests on four faces of Fe and Ni, work functions were 0.25 to 1.0 eV too low, and Fe's mean surface energy matched measurement; other magnets' are untested."}, "notes": ["The slab was started in the crystal's magnetic order, and no other was tried at the face.", "The surface stress is rough: in our test on one face of a metal, it went from 0.8 to 1.9 N/m with the mesh and the thickness.", "The moments are sizes, for each element's outermost atoms, however deep those lie. Each is within a sphere whose radius is about 0.4 of its atom's shortest bond, so a change in that bond at the face changes the value by that alone.", "The cut breaks 31.2 Pt–Pt (2.72 to 2.80 Å) and 26.7 Fe–Pt (2.73 to 2.76 Å) bonds per nm², for the two new faces together.", "The slab's two sides differ, so its energy and stress are their means, and any pair of numbers is in the order of the terminations.", "The slab is bare and stoichiometric. A learned potential (PET-OMat) chose its cut and starting positions, from which r²SCAN relaxed it, with its middle held. A reconstruction may have been missed, and no other thickness was tried.", "The values leave out spin–orbit coupling.", "The remaining notes are on the crystal's structure and ground state.", "r²SCAN puts the magnetic metals Cr, Fe and Co too low in energy beside many of their compounds, so one that has been made can seem unstable, most of all where that element is among its competing phases.", "r²SCAN can give a metal moments that are too large, or that the real one lacks, and can choose the wrong order."], "structure": {"cell": {"a": 6.153, "c": 3.921}, "sites": [["Fe", "2a", 0, 0, 0], ["Pt", "8h", 0.2019, 0.3957, 0]], "relaxed_in": "r²SCAN", "starting_structure": "a calculated one from the Alexandria database", "slab": {"atoms": 20, "thickness_A": 13.2, "surface_cell": {"a": 4.77, "b": 4.77, "gamma": 80.3}}}, "values": {"mean_surface_energy_J_per_m2": 1.97, "work_function_eV": [4.48, 5.48], "mean_tensile_surface_stress_averaged_over_directions_N_per_m": 1.9, "outer_atoms_move_out_from_slab_middle_A": [{"Fe": -0.3}, {"Pt": -0.28}], "moment_within_spheres_of_topmost_atoms_μB": [{"Fe": 3.47, "Pt": 0.35}, {"Fe": 3.5, "Pt": 0.26}], "their_moment_within_spheres_in_the_crystal_μB": [{"Fe": 3.46, "Pt": 0.38}, {"Fe": 3.46, "Pt": 0.38}]}, "ground_state": {"method": "r²SCAN", "program": "dft", "energy_above_hull_meV_per_atom": 65, "magnetic_order": "ferromagnetic"}, "notes_on_the_results": {"notes": ["Another cut of this face gives 1.97 J/m²."]}, "run_times": {"this_property": ["The learned potential PET-OMat, first guess at the structure, which DFT may not use (5 atoms): 7 s on 4 vCPUs (AMD EPYC).", "The learned potential PET-OMat, screening and relaxations of candidate slabs, 3 runs (at most 96 atoms): from 35 s (1 face) to 3.7 min (15 faces) on 16 vCPUs (AMD EPYC), summing to 5.0 min.", "r²SCAN relaxation in a fixed cell (25 atoms, 40 k-points, spin-polarised, cell with vacuum, 4 steps): 3.5 min on 16 vCPUs (Intel Xeon).", "r²SCAN single point (25 atoms, 96 k-points, spin-polarised, cell with vacuum): 6 s on one H100 GPU.", "r²SCAN single point (5 atoms, 2,784 k-points, spin-polarised): 1.9 min on 4 vCPUs (Intel Xeon 6975P-C).", "r²SCAN relaxation in a fixed cell, 4 runs (spin-polarised, cell with vacuum): from 31 s (15 atoms, 100 k-points, 5 steps) to 2.5 min (40 atoms, 32 k-points, 6 steps) on 16 vCPUs, summing to 7.1 min.", "r²SCAN single point, 8 runs (spin-polarised): from 26 s (5 atoms, 2,940 k-points) to 4.3 min (40 atoms, 72 k-points, cell with vacuum) on 16 vCPUs, summing to 13 min.", "Together these used 7.8 vCPU-hours and 6 s of an H100.", "These runs were for 5 cuts of its faces together."]}}